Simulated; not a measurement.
{"formula": "ScZr2Ni3Al3", "space_group": "Amm2", "property": "plasma frequency and Fermi velocity", "method": {"name": "r²SCAN", "program": "The DFT code and BoltzTraP2 26.3.1", "known_error": "In our tests on 28 metals, its plasma frequencies missed the measured ones by 13% in the median and were mostly too high, most of all in the magnets Fe and FeSn, at 1.7 and 2.6 times the measured."}, "notes": ["BoltzTraP2 interpolated the bands from 253 irreducible k-points. The sums over the Fermi surface are at 300 K, without spin–orbit coupling. The plasma frequency is Drude's, unscreened. All electrons are taken to have one mean free path λ, which isn't calculated. Correlations that make electrons heavier are left out."], "structure": {"cell": {"a": 3.445, "b": 11.946, "c": 6.904}, "sites": [["Sc", "2a", 0, 0, 0], ["Zr", "4d", 0, 0.2061, 0.3835], ["Ni", "2a", 0, 0, 0.5863], ["Ni", "4e", 0.5, 0.1687, 0.0916], ["Al", "2b", 0.5, 0, 0.3387], ["Al", "4e", 0.5, 0.1233, 0.714]], "relaxed_in": "r²SCAN", "starting_structure": "a calculated one from the Open Quantum Materials Database"}, "values": {"plasma_frequency_eV": 3.46, "rms_fermi_velocity_1e5_m_per_s": 3.91, "resistivity_times_mean_free_path_1e-16_ohm_m2": 16.9, "lowest_plasma_frequency_eV": 2.17, "highest_plasma_frequency_eV": 5.13, "resistivity_times_mean_free_path_along_best_axis_1e-16_ohm_m2": 8.38, "resistivity_times_mean_free_path_along_worst_axis_1e-16_ohm_m2": 36.9}, "ground_state": {"method": "r²SCAN", "program": "dft", "energy_above_hull_meV_per_atom": 0, "magnetic_order": "none"}, "notes_on_the_results": {"notes": ["The plasma frequency is 5.13 eV along a, 2.18 along c and 2.17 along b, with a root mean square of 3.46. On their own k-mesh, these sums have 0.47 states per eV and atom at the Fermi level.", "The resistivity times λ is 8.38 × 10⁻¹⁶ Ω m² along a, 32.1 along c and 36.9 along b, with a harmonic mean of 16.9."]}, "run_times": {"this_property": ["r²SCAN single point with band energies (9 atoms, 360 k-points, bands at 96 k-points): 25 s on 4 vCPUs (AMD EPYC).", "r²SCAN single point with band energies, 2 runs (9 atoms, 360 k-points): 14 s (bands at 253 k-points) and 15 s (bands at 320 k-points) on 16 vCPUs (AMD EPYC).", "BoltzTraP2, band interpolation and Boltzmann transport, 2 runs (9 atoms, 6 bands): 4 s (96 irreducible k-points) and 5 s (253 irreducible k-points) on 4 vCPUs (AMD EPYC).", "Together these used 10 vCPU-minutes."]}}